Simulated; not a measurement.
{"formula": "Mn3Sb5O9I3", "space_group": "P-1", "property": "band gap", "method": {"name": "HSE06, without phonons or spin–orbit coupling, but for the values that name the coupling", "program": "dft", "known_error": "We have no test on such magnets, and in our tests on 44 magnetic insulators of 3d metals HSE06 missed the measured gap by 0.7 eV on average."}, "notes": ["HSE06's band edges were sought on its k-mesh, at points where the ground state's bands lie at or near their edges, and where its own levels pointed to a narrower gap. So a place that symmetry doesn't fix is usually taken from those bands, and is only rough.", "Excitations within a partly filled d shell can absorb light far below this gap.", "That is with the moments along c, and is only an estimate, since a magnet's band edges may be other states in the two methods.", "Coordinates of k are in the reciprocal axes of the conventional cell.", "The remaining notes are on the crystal's structure and ground state.", "r²SCAN+U+rVV10 can choose the wrong magnetic order, or give one to a crystal that really has none."], "values": {"band_gap_eV": 3.2, "gap_type": "indirect", "valence_top_at": "zone-boundary point k = (0, 0.5, 0.5)", "conduction_bottom_at": "zone-boundary point k = (0.5, 0.5, 0.5)", "least_direct_gap_eV": 3.27, "least_direct_gap_at": "near k = (0.26, 0.53, −0.21)", "band_gap_with_spin_orbit_eV": 3.13, "sizes_of_the_largest_moments_within_atomic_spheres_μB": {"Mn": 4.17}}, "structure": {"cell": {"a": 8.167, "b": 8.793, "c": 12.284, "alpha": 77.63, "beta": 84.8, "gamma": 69.67}, "sites": [["Mn", "2i", 0.0212, 0.4716, 0.1297], ["Mn", "2i", 0.2931, 0.5105, 0.6451], ["Mn", "2i", 0.3914, 0.4058, 0.9347], ["Sb", "2i", 0.1214, 0.3127, 0.4985], ["Sb", "2i", 0.1833, 0.7765, 0.98], ["Sb", "2i", 0.215, 0.1686, 0.7991], ["Sb", "2i", 0.2409, 0.6644, 0.2584], ["Sb", "2i", 0.4709, 0.2818, 0.2476], ["O", "2i", 0.0257, 0.7601, 0.135], ["O", "2i", 0.0808, 0.2668, 0.6593], ["O", "2i", 0.1387, 0.5328, 0.5132], ["O", "2i", 0.1465, 0.565, 0.9804], ["O", "2i", 0.2188, 0.4469, 0.2357], ["O", "2i", 0.2308, 0.3869, 0.8043], ["O", "2i", 0.351, 0.7021, 0.1056], ["O", "2i", 0.4371, 0.6476, 0.9045], ["O", "2i", 0.4926, 0.4758, 0.2954], ["I", "2i", 0.0932, 0.8378, 0.6813], ["I", "2i", 0.2846, 0.1302, 0.0807], ["I", "2i", 0.4821, 0.8055, 0.4251]], "relaxed_in": "r²SCAN+U+rVV10 (U = 1.7 eV on Mn)", "starting_structure": "a calculated one from the Materials Project"}, "ground_state": {"method": "r²SCAN+U+rVV10", "program": "dft", "energy_above_hull_meV_per_atom": 0, "band_gap_eV": 2.56, "band_gap_with_spin_orbit_eV": 2.49, "magnetic_order": "antiferromagnetic"}, "notes_on_the_results": {"notes": ["The gap with spin–orbit coupling is HSE06's, less the 0.07 eV that the coupling takes from the gap in r²SCAN+U+rVV10 on this structure."]}, "run_times": {"this_property": ["HSE06 single point with band energies (40 atoms, 12 k-points, bands at 8 k-points, spin-polarised): 3.3 min on 32 vCPUs (AMD EPYC)."]}}